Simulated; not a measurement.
{"formula": "V5Ge3", "space_group": "I4/mcm", "property": "electric field gradients and quadrupole couplings", "method": {"name": "r²SCAN", "program": "dft", "known_error": "In our tests on 74 crystals, none a known magnet or with a U, 83 quadrupole couplings lay typically 10% from the measured ones, but small ones can be far off, and in four salts with nearly degenerate d orbitals Fe's Mössbauer splittings were mostly 1.6 to 3 times too large."}, "notes": ["The gradients are for atoms at rest. Vzz is the tensor's principal value of largest size. A coupling is the size of eQVzz/h, for the isotope's tabulated quadrupole moment Q (Stone, IAEA, INDC(NDS)-0833, 2021). A site's number counts its element's sites in the structure's order.", "The gradients are those of the magnetic state, whose order, uneven filling of the orbitals or slight distortion can give a site a gradient or an asymmetry that the structure's symmetry forbids. Where it makes a site's atoms differ, the largest is given. An NQR line leaves out the hyperfine field of that order, which would split it.", "The remaining notes are on the crystal's structure and ground state.", "r²SCAN can give a metal moments that are too large, or that the real one lacks, and can choose the wrong order."], "caution": "Some of these results are doubtful; see the notes after them.", "structure": {"cell": {"a": 9.584, "c": 4.823}, "sites": [["V", "4b", 0, 0.5, 0.25], ["V", "16k", 0.0762, 0.228, 0], ["Ge", "4a", 0, 0, 0.25], ["Ge", "8h", 0.165, 0.665, 0]], "relaxed_in": "r²SCAN", "starting_structure": "a calculated one from the Materials Project"}, "values": {"sites": {"V1": {"Vzz_1e21_V_per_m2": -5.0, "asymmetry": 0.0, "Vzz_axis": "along c (towards a neighbouring V)", "isotope": "51V", "quadrupole_coupling_size_MHz": 6.29, "highest_NQR_line_MHz": 1.35}, "V2": {"Vzz_1e21_V_per_m2": -1.3, "asymmetry": 0.46, "Vzz_axis": "at right angles to c (towards a neighbouring V)", "isotope": "51V", "quadrupole_coupling_size_MHz": 1.63, "highest_NQR_line_MHz": 0.342}, "Ge1": {"Vzz_1e21_V_per_m2": 8.27, "asymmetry": 0.0, "isotope": "73Ge", "quadrupole_coupling_size_MHz": 39.2, "highest_NQR_line_MHz": 6.53}, "Ge2": {"Vzz_1e21_V_per_m2": 7.32, "asymmetry": 0.41, "isotope": "73Ge", "quadrupole_coupling_size_MHz": 34.7, "highest_NQR_line_MHz": 5.71}}}, "ground_state": {"method": "r²SCAN", "program": "dft", "energy_above_hull_meV_per_atom": 0, "magnetic_order": "antiferromagnetic"}, "notes_on_the_results": {"notes": ["By Löwdin's projections, V1's d orbitals hold 4.02 electrons, and dxy + dx²−y² − (dxz + dyz)/2 − dz² is −0.30, with z along the axis of Vzz; V2's d orbitals hold 4.02 electrons, and dxy + dx²−y² − (dxz + dyz)/2 − dz² is −0.09, with z along the axis of Vzz. These counts move charge from anions to cations, so they compare only between sites with like neighbours, and to about 0.03 electron. A positive imbalance makes Vzz more positive, but uneven p orbitals, which aren't counted, often outweigh it.", "At Ge1 and Ge2, a coarser mesh of k-points may change the gradient by up to a quarter, or by 0.04 × 10²¹ V/m² where it is small.", "The remaining notes are on the crystal's structure and ground state.", "Learned potentials relaxed some other structures of this formula and put them higher, and DFT didn't calculate them, so one may still be lower."]}, "run_times": {"this_property": ["r²SCAN single point with electric field gradients, 2 runs (16 atoms, spin-polarised): 74 s (384 k-points) and 1.8 min (1,029 k-points) on 16 vCPUs.", "r²SCAN single point (16 atoms, 384 k-points, spin-polarised): 97 s on 16 vCPUs (Intel Xeon).", "Together these used 75 vCPU-minutes."]}}